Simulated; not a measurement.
{"material": "LuPd2Ge", "space_group": "Pnma (62)", "method": "Plane-wave PAW DFT in our DFT code, on a perfect, fully ordered crystal, which may really be disordered, or stable only at another pressure or temperature. The main method, r²SCAN, relaxed it at 0 K within its space group, and searched its primitive cell for a lower electronic or magnetic state. Its Fermi surface is in r²SCAN, PBEsol, LAK (the meta-GGA of Lebeda, Aschebrock and Kümmel), HSE06 and r²SCAN with spin–orbit coupling, all from that structure and any moments, with no further search. Spin–orbit coupling is left out unless it's named. The interpolated bands were cut into sheets at a row of energies, for a thermal mean at 295 K, and Chambers's formula was summed over the electrons' semiclassical orbits on them, without magnetic breakdown. Except in any section on phonons, the scattering isn't calculated. Every state is assumed to have either the same mean free path λ or the same relaxation time, whose size then cancels from the weak-field Hall coefficient. In r²SCAN, PBEsol, LAK, HSE06 and r²SCAN with spin–orbit coupling the sheets are the program's coarser ones, since the run with the usual ones failed. The Hall tensors for assumed scattering in r²SCAN, PBEsol, LAK, HSE06 and r²SCAN with spin–orbit coupling, at 295 K, and any bands' parts of them, come instead from further runs, in which our own code summed the weak-field limit of Chambers's formula over the sheets' triangles, with no orbits. Those sheets were cut at the usual accuracy, though in PBEsol, LAK, HSE06 and r²SCAN with spin–orbit coupling without the program's optional refinement.", "definitions": "The Hall tensor R is that of E = (R B) × J, and is negative for electrons. Its mean is a third of its trace. The Hall density is 1/|eR|, from that mean, and counts the carriers only for a single round pocket. ρλ is the resistivity times an equal path, and its mean is that of the mean conductivity. The Hall mobility is the size of the mean R over the mean resistivity, so in an anisotropic metal it mixes directions. It's left out where the anisotropy is extreme, or puts it above the mobility for every choice of axes. The ballistic conductance is per area of the named plane. x lies along a, y in the plane of a and b, and z at right angles to both.", "tests": "Our tests, as shares of a Hall tensor's largest component (or of 0.5e-10 m³/C, if that is more), for assumed scattering: in the main method, finer meshes and sheets moved about 4,000 metals' tensors at 0 K by a median 0.3%, about one in 100 by over 10%, and the worst by 56%. Our own sum over the triangles stands in for the orbits where the usual sheets failed, where ρλ differs over tenfold between directions, or where the tensors at 0 and 295 K lie very far apart. In PBEsol, VASP with BoltzTraP2 repeated 131 cells of up to 8 atoms within a median 2.5% for equal paths and 5% for equal times, though a tenth were over about 20% off, and the worst 73%. The finer settings moved the mean transverse magnetoresistance at 100 T nm by a median 0.3% of itself and up to 20%, where it's over 0.001%. HSE06's k-mesh is twice as coarse as the others', and neither it nor the phonons' meshes were tested.", "lab_check": "Our Hall coefficients missed their lab check, which was fixed beforehand for equal paths. In 15 nonmagnetic compounds at room temperature, two of them silicides and none an aluminide, the main method's differed from the measured ones by a median 59%, with one sign wrong, and 5 of 14 elements' signs were wrong too. For equal times the compounds' differed by 57%, with no sign wrong. With the phonons' own scattering they differed by 39%, with no sign wrong, in the 14 that gave a value. Most of the measurements are of films or were read off figures, and three doubtful ones were left out. Other studies of three of our worst misses, which we looked for only afterwards, differ from those used by up to tenfold and lie nearer to ours, so these figures may overstate our errors up to twofold.", "doubts": ["Some of these results are doubtful; see the notes after them."], "with_the_phonons'_scattering": "Its phonons weren't calculated, so its stability is unchecked too.", "Hall_coefficient_at_295_K_for_assumed_scattering_1e-10_m3_C": {"r²SCAN": {"equal_mean_free_paths": {"field along a": -2.08, "field along b": -1.96, "field along c": -10.8, "mean": -4.95}, "equal_relaxation_times": {"field along a": -11.5, "field along b": -4.63, "field along c": -7.54, "mean": -7.88}}, "PBEsol": {"equal_mean_free_paths": {"field along a": -2.24, "field along b": -2.59, "field along c": -10.3, "mean": -5.05}, "equal_relaxation_times": {"field along a": -10.5, "field along b": -4.98, "field along c": -6.52, "mean": -7.35}}, "LAK": {"equal_mean_free_paths": {"field along a": -2.02, "field along b": -0.822, "field along c": -10.5, "mean": -4.46}, "equal_relaxation_times": {"field along a": -12.1, "field along b": -3.52, "field along c": -7.91, "mean": -7.83}}, "HSE06": {"equal_mean_free_paths": {"field along a": -1.15, "field along b": -2.92, "field along c": -13.0, "mean": -5.7}, "equal_relaxation_times": {"field along a": -12.6, "field along b": -6.43, "field along c": -9.68, "mean": -9.56}}, "r²SCAN with spin–orbit coupling": {"equal_mean_free_paths": {"field along a": -1.55, "field along b": -2.93, "field along c": -11.2, "mean": -5.24}, "equal_relaxation_times": {"field along a": -10.8, "field along b": -4.98, "field along c": -7.57, "mean": -7.79}}}, "its_mean_for_equal_paths": {"sign": "All 5 methods with a value have it negative, though they share that assumption.", "range_across_methods_1e-10_m3_C": 1.24, "as_percent_of_their_mean_size": 24.0}, "from_that_mean": {"r²SCAN": {"sign": "as of electrons", "Hall_density_1e22_per_cm3": 1.26, "Hall_density_per_atom": 0.222, "Hall_mobility_for_each_nm_of_path_cm2_V_s": 1.54}, "PBEsol": {"sign": "as of electrons", "Hall_density_1e22_per_cm3": 1.24, "Hall_density_per_atom": 0.217, "Hall_mobility_for_each_nm_of_path_cm2_V_s": 1.6}, "LAK": {"sign": "as of electrons", "Hall_density_1e22_per_cm3": 1.4, "Hall_density_per_atom": 0.246, "Hall_mobility_for_each_nm_of_path_cm2_V_s": 1.37}, "HSE06": {"sign": "as of electrons", "Hall_density_1e22_per_cm3": 1.1, "Hall_density_per_atom": 0.193, "Hall_mobility_for_each_nm_of_path_cm2_V_s": 1.65}, "r²SCAN with spin–orbit coupling": {"sign": "as of electrons", "Hall_density_1e22_per_cm3": 1.19, "Hall_density_per_atom": 0.21, "Hall_mobility_for_each_nm_of_path_cm2_V_s": 1.6}}, "by_band_in_r²SCAN_for_equal_paths": {"about": "The bands near the Fermi level, upwards in energy, but for those with next to no part. Two that a screw axis sticks together on a face of the zone count as one.", "bands": [{"percent_of_the_conductivity": 50.1, "part_of_the_mean_Hall_coefficient_1e-10_m3_C": 9.68}, {"percent_of_the_conductivity": 49.9, "part_of_the_mean_Hall_coefficient_1e-10_m3_C": -14.6}]}, "magnetoresistance": {"about": "The rise of the resistivity in a field, in % and to no finer than 0.001, for equal paths. It depends only on the field times the path. A mean is over fields and currents along x, y and z. These values have no lab check.", "transverse_mean": {"r²SCAN": {"100 T nm": 2.6, "1000 T nm": 66.0}, "PBEsol": {"100 T nm": 2.7, "1000 T nm": 68.0}, "LAK": {"100 T nm": 2.6, "1000 T nm": 67.0}, "HSE06": {"100 T nm": 2.6, "1000 T nm": 73.0}, "r²SCAN with spin–orbit coupling": {"100 T nm": 4.0, "1000 T nm": 82.0}}, "longitudinal_mean": {"r²SCAN": {"100 T nm": 1.3, "1000 T nm": 22.0}, "PBEsol": {"100 T nm": 1.3, "1000 T nm": 22.0}, "LAK": {"100 T nm": 1.3, "1000 T nm": 23.0}, "HSE06": {"100 T nm": 1.3, "1000 T nm": 22.0}, "r²SCAN with spin–orbit coupling": {"100 T nm": 1.2, "1000 T nm": 17.0}}, "in_r²SCAN_at_100_T_nm": {"field along x": {"current along x": 1.9, "current along y": 2.2, "current along z": 3.6}, "field along y": {"current along x": 2.4, "current along y": 1.0, "current along z": 2.2}, "field along z": {"current along x": 3.3, "current along y": 1.7, "current along z": 0.92}}}, "Fermi_surface": {"r²SCAN": {"rho_lambda_1e-16_ohm_m2": {"along a": 41.3, "along b": 21.7, "along c": 43.2, "mean": 32.1}, "mean_speed_1e5_m_s": 4.2, "ballistic_conductance_1e15_S_m2": {"(001)": 0.196, "(100)": 0.196, "(010)": 0.309, "(110)": 0.248, "(101)": 0.201, "(011)": 0.235, "(111)": 0.227}}, "PBEsol": {"rho_lambda_1e-16_ohm_m2": {"along a": 40.1, "along b": 21.4, "along c": 42.9, "mean": 31.6}, "mean_speed_1e5_m_s": 3.94, "ballistic_conductance_1e15_S_m2": {"(001)": 0.199, "(100)": 0.2, "(010)": 0.314, "(110)": 0.255, "(101)": 0.206, "(011)": 0.237, "(111)": 0.23}}, "LAK": {"rho_lambda_1e-16_ohm_m2": {"along a": 41.9, "along b": 21.4, "along c": 46.0, "mean": 32.5}, "mean_speed_1e5_m_s": 4.25, "ballistic_conductance_1e15_S_m2": {"(001)": 0.184, "(100)": 0.193, "(010)": 0.309, "(110)": 0.247, "(101)": 0.195, "(011)": 0.233, "(111)": 0.224}}, "HSE06": {"rho_lambda_1e-16_ohm_m2": {"along a": 47.3, "along b": 22.8, "along c": 46.1, "mean": 34.6}, "mean_speed_1e5_m_s": 5.07, "ballistic_conductance_1e15_S_m2": {"(001)": 0.177, "(100)": 0.173, "(010)": 0.29, "(110)": 0.231, "(101)": 0.185, "(011)": 0.224, "(111)": 0.212}}, "r²SCAN with spin–orbit coupling": {"rho_lambda_1e-16_ohm_m2": {"along a": 42.4, "along b": 21.8, "along c": 45.2, "mean": 32.8}, "mean_speed_1e5_m_s": 4.1, "ballistic_conductance_1e15_S_m2": {"(001)": 0.189, "(100)": 0.191, "(010)": 0.306, "(110)": 0.245, "(101)": 0.197, "(011)": 0.23, "(111)": 0.221}}}, "at_0_K": {"Hall_coefficient_1e-10_m3_C": {"r²SCAN": {"equal_mean_free_paths": {"field along a": -3.99, "field along b": -1.56, "field along c": -11.7, "mean": -5.75}, "equal_relaxation_times": {"field along a": -12.6, "field along b": -4.08, "field along c": -7.86, "mean": -8.17}}}, "largest_change_of_a_component_with_finer_meshes_and_sheets_in_r²SCAN": {"equal_mean_free_paths": {"1e-10_m3_C": 0.022, "percent_of_the_largest_component": 0.2}, "equal_relaxation_times": {"1e-10_m3_C": 0.024, "percent_of_the_largest_component": 0.2}}}, "copper_calculated_likewise": {"Hall_coefficient_at_295_K_1e-10_m3_C": {"with_the_phonons'_scattering": {"r²SCAN": -0.399, "PBEsol": -0.389, "RPBE": -0.477}, "equal_mean_free_paths": {"r²SCAN": -0.357, "PBEsol": -0.358, "LAK": -0.35, "HSE06": -0.375}, "equal_relaxation_times": {"r²SCAN": -0.452, "PBEsol": -0.453, "LAK": -0.444, "HSE06": -0.472}}, "transverse_magnetoresistance_at_100_T_nm_percent": {"r²SCAN": 0.027, "PBEsol": 0.027, "LAK": 0.027, "HSE06": 0.028}}, "structure_in_r²SCAN": {"conventional_cell": {"lengths_A": [7.2059, 7.0894, 5.5098], "angles_deg": [90.0, 90.0, 90.0]}, "primitive_vectors_A": [[7.2059, 0.0, 0.0], [0.0, 7.0894, 0.0], [0.0, 0.0, 5.5098]], "fractional_sites": [["Lu", 0.0263, 0.25, 0.1445], ["Lu", 0.4737, 0.75, 0.6445], ["Lu", 0.9737, 0.75, 0.8555], ["Lu", 0.5263, 0.25, 0.3555], ["Pd", 0.185, 0.0512, 0.5852], ["Pd", 0.315, 0.9488, 0.0852], ["Pd", 0.815, 0.5512, 0.4148], ["Pd", 0.685, 0.4488, 0.9148], ["Pd", 0.815, 0.9488, 0.4148], ["Pd", 0.685, 0.0512, 0.9148], ["Pd", 0.185, 0.4488, 0.5852], ["Pd", 0.315, 0.5512, 0.0852], ["Ge", 0.3807, 0.25, 0.8581], ["Ge", 0.1193, 0.75, 0.3581], ["Ge", 0.6193, 0.75, 0.1419], ["Ge", 0.8807, 0.25, 0.6419]]}, "notes_on_the_results": {"doubts": ["In r²SCAN its bands' parts of the mean Hall coefficient for equal paths nearly cancel, so unequal scattering could change even its sign."]}, "run_times": ["r²SCAN relaxation of the crystal, with a search for lower electronic states, in our DFT code (16 atoms): 462 s on 32 vCPUs (AMD EPYC 9755).", "r²SCAN Fermi sheets at 295 K, with their orbits in a magnetic field, in our DFT code, in which at least one calculation stopped for want of memory: 225 s on 16 vCPUs (AMD EPYC).", "r²SCAN Fermi sheets at 295 K, with their orbits in a magnetic field, in our DFT code (16 atoms): 115 s on 16 vCPUs (Intel Xeon).", "r²SCAN Fermi sheets at 0 K, with their orbits in a magnetic field, in our DFT code, 2 runs (16 atoms): 60 to 94 s each on 16 vCPUs (AMD EPYC).", "PBEsol Fermi sheets at 295 K, with their orbits in a magnetic field, in our DFT code, in which at least one calculation stopped for want of memory: 331 s on 16 vCPUs (Intel Xeon).", "PBEsol Fermi sheets at 295 K, with their orbits in a magnetic field, in our DFT code (16 atoms): 90 s on 16 vCPUs (Intel Xeon).", "LAK Fermi sheets at 295 K, with their orbits in a magnetic field, in our DFT code, in which at least one calculation stopped for want of memory: 349 s on 16 vCPUs (AMD EPYC).", "LAK Fermi sheets at 295 K, with their orbits in a magnetic field, in our DFT code (16 atoms): 139 s on 16 vCPUs (Intel Xeon).", "HSE06 Fermi sheets at 295 K, with their orbits in a magnetic field, in our DFT code, in which at least one calculation stopped for want of memory: 923 s on 16 vCPUs (Intel Xeon).", "HSE06 Fermi sheets at 295 K, with their orbits in a magnetic field, in our DFT code (16 atoms): 310 s on 16 vCPUs (Intel Xeon).", "r²SCAN with spin–orbit coupling Fermi sheets at 295 K, with their orbits in a magnetic field, in our DFT code, in which at least one calculation stopped for want of memory: 1,509 s on 16 vCPUs (Intel Xeon).", "r²SCAN with spin–orbit coupling Fermi sheets at 295 K, with their orbits in a magnetic field, in our DFT code (16 atoms): 230 s on 16 vCPUs (Intel Xeon).", "r²SCAN Fermi sheets at 295 K, for the sum over their triangles, in our DFT code (16 atoms): 495 s on 16 vCPUs (Intel Xeon).", "PBEsol Fermi sheets at 295 K, for the sum over their triangles, in our DFT code (16 atoms): 49 s on 16 vCPUs (AMD EPYC).", "LAK Fermi sheets at 295 K, for the sum over their triangles, in our DFT code (16 atoms): 55 s on 16 vCPUs (AMD EPYC).", "HSE06 Fermi sheets at 295 K, for the sum over their triangles, in our DFT code (16 atoms): 278 s on 16 vCPUs (Intel Xeon).", "r²SCAN with spin–orbit coupling Fermi sheets at 295 K, for the sum over their triangles, in our DFT code (16 atoms): 340 s on 16 vCPUs (Intel Xeon)."]}